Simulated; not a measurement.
{"formula": "C16H24N2NiO14S2", "space_group": "P-1", "property": "effective masses", "method": {"name": "r²SCAN+rVV10 without spin–orbit coupling or phonons, as the bare bands' conductivity masses, averaged over each edge's carriers at 300 K", "program": "The DFT code and BoltzTraP2 26.3.1"}, "notes": ["A carrier's mass is the harmonic mean over directions.", "The distance to the next band is the least at one k-point, among the states within 0.1 eV of the edge.", "A density-of-states mass is that of one band with both spins which would hold as many carriers.", "The moments are held in their order, which a real crystal may have lost at 300 K. Another order, even of nearly the same energy, can halve or double a heavy mass.", "Values are capped at 50 mₑ. A heavier mass is only rough, and the interpolation's noise can make it far too light.", "Coordinates of k are in the reciprocal axes of the conventional cell.", "The remaining notes are on the crystal's structure and ground state.", "Without a U, the gap in r²SCAN+rVV10 of a compound with moments on an open d shell can be several times too narrow.", "r²SCAN+rVV10 can choose the wrong magnetic order, or give one to a crystal that really has none."], "caution": "Some of these results are doubtful; see the notes after them.", "values": {"electron_mass_mₑ": 7.6, "electron_masses_by_direction_mₑ": {"at 13° from the normal to the bc plane": 3.9, "at 4° from b": 7.6, "normal to the ab plane": "over 50"}, "electron_density_of_states_mass_mₑ": 6.4, "effective_density_of_conduction_states_at_300_K_per_cm3": 4e+20, "conduction_bottom_at": "zone-boundary point k = (0.5, −0.5, 0.5)", "distance_to_the_next_conduction_band_of_its_spin_eV": 0.27, "distance_to_the_conduction_bottom_of_the_other_spin_eV": 0.0, "hole_mass_mₑ": 4.4, "hole_masses_by_direction_mₑ": {"along a": 1.6, "at 18° from c": 34, "at 16° from the normal to the ac plane": "over 50"}, "hole_density_of_states_mass_mₑ": 7.1, "effective_density_of_valence_states_at_300_K_per_cm3": 4.7e+20, "valence_top_at": "zone-boundary point k = (0.5, 0, −0.5)", "distance_to_the_next_valence_band_of_its_spin_eV": 0.04, "distance_to_the_valence_top_of_the_other_spin_eV": 0.0}, "structure": {"cell": {"a": 7.232, "b": 7.339, "c": 11.374, "alpha": 98.51, "beta": 98.05, "gamma": 110.3}, "sites": [["N", "2i", 0.1691, 0.7271, 0.3406], ["H", "2i", 0.03, 0.3344, 0.2988], ["H", "2i", 0.0533, 0.2568, 0.8659], ["H", "2i", 0.0951, 0.1331, 0.4437], ["H", "2i", 0.1876, 0.7649, 0.9397], ["H", "2i", 0.1968, 0.3811, 0.9857], ["H", "2i", 0.2623, 0.9471, 0.8794], ["H", "2i", 0.2011, 0.0573, 0.2231], ["H", "2i", 0.337, 0.0273, 0.1354], ["H", "2i", 0.3943, 0.8685, 0.5644], ["H", "2i", 0.3702, 0.5018, 0.2172], ["H", "2i", 0.4315, 0.4799, 0.8612], ["H", "2i", 0.4615, 0.6699, 0.7085], ["Ni", "1a", 0, 0, 0], ["C", "2i", 0.1243, 0.4049, 0.3884], ["C", "2i", 0.1608, 0.2938, 0.4696], ["C", "2i", 0.2104, 0.6121, 0.4242], ["C", "2i", 0.2845, 0.3865, 0.5855], ["C", "2i", 0.331, 0.7079, 0.539], ["C", "2i", 0.368, 0.5952, 0.6195], ["C", "2i", 0.4242, 0.7266, 0.112], ["C", "2i", 0.5008, 0.3939, 0.809], ["O", "2i", 0.0695, 0.6377, 0.2373], ["O", "2i", 0.139, 0.2437, 0.9358], ["O", "2i", 0.1403, 0.8545, 0.8977], ["O", "2i", 0.2323, 0.9103, 0.3728], ["O", "2i", 0.2391, 0.0922, 0.1486], ["O", "2i", 0.2894, 0.6283, 0.0194], ["O", "2i", 0.5031, 0.0868, 0.8556], ["S", "2i", 0.3231, 0.2269, 0.6759]], "relaxed_in": "r²SCAN+rVV10", "starting_structure": "a measured one from the Crystallography Open Database"}, "ground_state": {"method": "r²SCAN+rVV10", "program": "dft", "energy_above_hull_meV_per_atom": 260, "magnetic_order": "ferromagnetic", "kind_of_order_is_decided_in_this_method": false}, "notes_on_the_results": {"notes": ["Electrons, whose edge lies at the zone-boundary point k = (0.5, −0.5, 0.5): 3.86 mₑ at 13° from the normal to the bc plane, 7.61 at 4° from b and 530 normal to the ab plane, with a harmonic mean of 7.65. Their density-of-states mass, that of one band with both spins which would hold as many carriers as all their valleys do, is 6.38 mₑ. At the edge's own wavevector, the next band of its spin lies 0.48 eV higher. Among the states within 0.1 eV of the edge, that vertical distance falls to about 0.27 eV. The other spin's edge lies at about the same level.", "The valence band comes within 0.02 eV of its top at the zone-boundary point k = (0.5, −0.5, 0.5) too.", "Holes, whose edge lies at the zone-boundary point k = (0.5, 0, −0.5): 1.55 mₑ along a, 34.1 at 18° from c and 120 at 16° from the normal to the ac plane, with a harmonic mean of 4.39. Their band comes within 0.02 eV of that edge at the zone-boundary point k = (0.5, −0.5, 0.5), where the gap counts as direct. Their density-of-states mass, that of one band with both spins which would hold as many carriers as all their valleys do, is 7.09 mₑ. At the edge's own wavevector, the next band of its spin lies 0.14 eV lower. Among the states within 0.1 eV of the edge, that vertical distance falls to about 0.04 eV. The other spin's edge lies at about the same level.", "The remaining notes are on the crystal's structure and ground state.", "Its volume ends 5% smaller than in the measured structure from which it began. The calculation leaves out thermal and zero-point expansion.", "The magnetic order is undecided, since the lowest states are too close to rank with confidence. The spins lie 7.2 Å or more apart and hardly couple, so they would be paramagnetic at all but the lowest temperatures."], "on_the_method": {"known_error": "We have no test on magnets or on crystals of molecules or on bands as narrow as its electrons' and holes', whose masses depend strongly on the functional, and whose real carriers often hop as small polarons."}}, "run_times": {"this_property": ["r²SCAN+rVV10 single point with band energies, 6 runs (59 atoms, 90 k-points, spin-polarised): from 62 s (bands at 1 k-point) to 2.3 min (bands at 295 k-points) on 16 vCPUs, summing to 11 min.", "BoltzTraP2, band interpolation and Boltzmann transport (59 atoms, 12 bands, 434 irreducible k-points): 8 s on 4 vCPUs (AMD EPYC).", "Together these used 2.9 vCPU-hours."]}}